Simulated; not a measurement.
{"formula": "RhZn2Ga", "space_group": "P6_3/mmc", "property": "Bader charges", "method": {"name": "r²SCAN, with Bader's analysis of the density", "program": "our DFT code", "known_error": "In our tests on over 100 crystals, our DFT code's and VASP's mean charges of an element differed by 0.01 e in the median, and by about 0.3 e at most, in perchlorates, where our DFT code's match a calculation with all the electrons."}, "notes": ["A Bader charge is not an oxidation state: in a salt it's usually smaller, and in an alloy it also counts how the atoms share the space.", "Our own script averages the atoms' charges, and gives any maximum of the density on a bond between two like atoms of a non-metal or metalloid to those atoms.", "Electrons between the atoms, as in an electride, count as an atom's unless the density has a maximum there."], "values": {"mean_charges_e": {"Rh": -1.02, "Zn": 0.31, "Ga": 0.41}, "mean_basin_volumes_Å3": {"Rh": 18.8, "Zn": 13.6, "Ga": 14.4}}, "structure": {"cell": {"a": 4.183, "c": 7.978}, "sites": [["Rh", "2c", "1/3", "2/3", 0.25], ["Zn", "4f", "1/3", "2/3", 0.5748], ["Ga", "2b", 0, 0, 0.25]], "relaxed_in": "r²SCAN", "starting_structure": "a calculated one from the Alexandria database"}, "ground_state": {"method": "r²SCAN", "program": "our DFT code", "energy_above_hull_meV_per_atom": 55, "magnetic_order": "none"}, "run_times": {"this_property": ["Our DFT code, r²SCAN single point with Bader charges (8 atoms, 1,008 k-points): 27 s on 4 vCPUs (Intel Xeon)."]}}